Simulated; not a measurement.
{"formula": "K2SnP2O7", "space_group": "P2_1/c", "property": "refractive index and optical absorption", "method": {"name": "r²SCAN by independent particles, moved to HSE06's gap, without excitons, local fields, phonons or spin–orbit coupling", "program": "dft", "known_error": "In our tests on 54 crystals with direct gaps over 1.2 eV, it missed the refractive index measured below the gap by 3% on average, while Abbe numbers were about a quarter too high, and absorption near the edge was often only half the measured."}, "notes": ["Coordinates of k are in the reciprocal axes of the conventional cell.", "The remaining notes are on the crystal's structure and ground state.", "The gap in r²SCAN is typically 20 to 30% too narrow, by our tests."], "structure": {"cell": {"a": 9.826, "b": 6.751, "c": 13.085, "beta": 117.51}, "sites": [["K", "4e", 0.0152, 0.1265, 0.1481], ["K", "4e", 0.4735, 0.6449, 0.6573], ["Sn", "4e", 0.2489, 0.1626, 0.4965], ["P", "4e", 0.1382, 0.6312, 0.1483], ["P", "4e", 0.3483, 0.6369, 0.8546], ["O", "4e", 0.0063, 0.0229, 0.367], ["O", "4e", 0.1134, 0.6902, 0.5746], ["O", "4e", 0.2132, 0.7025, 0.283], ["O", "4e", 0.2567, 0.0158, 0.6443], ["O", "4e", 0.3204, 0.0518, 0.2876], ["O", "4e", 0.3328, 0.6106, 0.966], ["O", "4e", 0.4965, 0.7441, 0.8781]], "relaxed_in": "r²SCAN", "starting_structure": "a calculated one from the Materials Project"}, "values": {"refractive_index_at_long_wavelengths": 1.66, "electronic_permittivity": 2.77, "refractive_index_at_589_nm": 1.69, "refractive_index_at_589_nm_by_polarisation": {"along b": 1.67, "nearly perpendicular to the ab plane": 1.69, "at 5° from a": 1.7}, "birefringence_at_long_wavelengths": 0.025, "birefringence_at_589_nm": 0.03, "abbe_number": 37, "onset_of_direct_absorption_at_1_per_μm_eV": 5.39, "onset_above_band_gap_eV": 0.06, "onset_of_direct_absorption_at_10_per_μm_eV": 5.48, "direct_absorption_at_589_nm_per_μm": 0, "efficiency_of_an_ideal_solar_cell_0.5_μm_thick_by_direct_absorption_percent": 0.0}, "ground_state": {"method": "r²SCAN", "program": "dft", "energy_above_hull_meV_per_atom": 0, "magnetic_order": "none"}, "notes_on_the_results": {"notes": ["Every transition is moved up by 0.73 eV, which makes the least direct gap 5.39 eV, as in HSE06. The band gap in HSE06 is 5.33 eV, and without phonons nothing is absorbed between the two.", "The transition across r²SCAN's least direct gap, at a point near k = (0.25, 0, −0.14), is weak: its Kane energy 2|p|²/m is 0.84 eV, as a mean over polarisations. The first transition at that point whose mean Kane energy is 1 eV or more lies 0.34 eV higher. But absorption is strong just above that gap, so the transition across the least direct gap doesn't describe the edge.", "Some polarisation reaches 1 per μm at 5.39 eV, and at 5.58 eV all of them do, a spread of 0.20 eV. The first polarisation lies at 25° from a and the last along b, 90° apart.", "Up to 12 eV, the mean ε₂, smoothed by 0.1 eV, has peaks of 2.4 at 5.7 eV, 2.8 at 7.1 eV and 2.3 at 11.2 eV.", "The onsets share the error of HSE06's gap. In our tests on crystals other than halides to which it gave 4 to 6 eV, HSE06 missed 14 measured band gaps by 0.4 eV on average, nearly always too narrow, and 28 edges of absorption by as much, either way."]}, "run_times": {"this_property": ["HSE06 single point with band energies (48 atoms, 8 k-points, bands at 6 k-points): 42 s on 32 vCPUs (Intel Xeon).", "r²SCAN single point with independent-particle optics (48 atoms, 24 k-points, 12-point k-mesh for the optics, 325 bands, k·p interpolation between the k-points): 60 s on 16 vCPUs (AMD EPYC).", "r²SCAN single point with independent-particle optics (48 atoms, 24 k-points, 1 k-point for the optics, 96 empty bands): 40 s on 16 vCPUs (AMD EPYC).", "Together these used 49 vCPU-minutes."]}}